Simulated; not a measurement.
{"what": "Modifying a surface, as before an etch: added HF, on bare monoclinic WO₃(001)", "coverage": "1 HF molecule in the cell, which is 0.9 per nm², or 1/2 for each (1×1) cell of the unreconstructed face", "series": "The coverage changes, through 1, 2, 3, 4 and 6 in the cell.", "method": "Plane-wave PAW DFT in our DFT code, with a smooth cutoff centred on 570 eV, a Γ-centred 2×2 mesh, a dipole correction, and Gaussian smearing of 0.02 eV, extrapolated to zero. Slabs and gases were relaxed in r²SCAN+rVV10. RPBE, rev-vdW-DF2 and HSE06 are single points on the r²SCAN+rVV10 structures and lattice, and of those only rev-vdW-DF2 has dispersion. The cell keeps the untreated lattice, so a modified layer can be strained. Energies have no zero-point, thermal or spin–orbit terms, and none is a barrier. Each slab's energy had a search for lower electronic states, spin-polarised ones included (a lighter one in HSE06). Each gas is the lowest of a few shapes, in each functional's own lowest spin, which needn't be the measured ground state.", "starting_surface": "W₃₂O₉₆, over 108.5 Å². The slab was cut from the bulk crystal, with 4 layers of octahedra, of which the lowest 2 are held. Half of the outer W keep their upright O. Its back is bare and relaxed. The crystal's relaxed lattice is up to 2.5% from the measured one (Acta Cryst. B 25, 1420), and the slab's W planes lie 3 to 4% further apart than in that relaxed crystal.", "search": "Basin hopping with short anneals, on the learned potentials PET-MAD-XS and PET-MAD-S (1.6), which have no spin, tried 3,946 structures, with the added atoms on the surface, in its bonds and beneath it. The lowest structures with other added elements were also tried here, first on a learned potential. The surface's own atoms could move, but none was added or lost. A structure didn't count if a molecule had come off (but for a hydride that hydrogen bonds hold), if two like added atoms had bonded, if one lay among the held atoms, or if it stood over 6 Å above the starting top. DFT calculated 16 of them and relaxed 15, with PET-MAD-S choosing the optimiser's steps. The lowest in this cell needn't be the real surface's form, nor one that it can reach.", "known_errors": "This surface's values haven't been checked against measurements. On elemental metals, r²SCAN+rVV10 overbound 14 measured adatoms by a mean 12% of their bonds (0.41 eV), and RPBE erred by 5%. Against nine measured enthalpies of reactions among main-group gases, the bare electronic energies were off by a mean 2% (0.16 eV) in r²SCAN+rVV10, 8% in RPBE, 5% in rev-vdW-DF2 and 2% in HSE06. Against four of tungsten's fluorides, which also lack spin–orbit coupling, r²SCAN+rVV10 overbound by a mean 7% (0.9 eV). Removal energies haven't been checked against measurements, and aren't etch rates. They can jump by several eV between coverages, with how well the hole heals. Of about 1,600 whose remaining atoms another calculation also reached, a fifth were over 10% lower with the rest in its lowest known form. RPBE's removal energies can be far below the others'. In one test each on Si, TiN and HfO₂, relaxing the slabs in RPBE at its own volume raised them by 1, 5 and 19% (up to 0.65 eV), which closed under a fifth of that difference. A second search, twice as hard and from another seed, ended over 0.05 eV a cell above or below the first in 3 of 78 plain overlayers, and in 33 of 76 rebuilt layers. Those 33 differed by a median 3% of the mean reaction energy (0.04 eV), and four by over 10%. On the same structures and one k-point, VASP differed from our DFT code by a mean 0.7% in both 173 reaction energies (0.01 eV) and 100 removal energies (0.03 eV).", "lowest_structure_in_r²SCAN+rVV10": "The added atoms lie on the surface, and break none of its back bonds. Still whole: 1 of the 1 HF.", "reaction_energies_eV (negative is downhill)": [{"reaction": "HF(g) → HF(surface, split or whole)", "mean_from_the_starting_surface": {"r²SCAN+rVV10": -0.87, "RPBE": -0.14, "rev-vdW-DF2": -0.71, "HSE06": -0.47}, "methods_on_its_sign": "they agree"}], "the_modified_layer": {"about": "All in r²SCAN+rVV10, as means over each group. For the surface's own atoms, two numbers are the values before and after the modification. Bonds are judged by distance. A back bond joins two of the starting surface's atoms, other than H and terminal groups, and counts as broken once it's 25% longer or another atom has gone into it. ICOHP (more negative for a stronger covalent bond, and not a bond energy) and the bond order ICOBI come from our DFT code's own, still provisional projection, and compare only between bonds of the same elements. Bader's charges are left out where their basins are in doubt. Löwdin's depend on the projection, and show only trends.", "added_atoms": [{"atoms": "1 F, bonded to 1 H and 1 W", "height_over_those_Å": 1.05, "Bader_charge_e": -0.75, "Löwdin_charge_e": -0.44, "F–W": {"length_Å": 2.326, "ICOHP_eV": -1.78, "ICOBI": 0.17}, "F–H": {"length_Å": 0.987, "ICOHP_eV": -8.33, "ICOBI": 0.56}}, {"atoms": "1 H, bonded to 1 F", "height_over_those_Å": 0.13, "Bader_charge_e": 0.74, "Löwdin_charge_e": 0.47, "H–F": {"length_Å": 0.987, "ICOHP_eV": -8.33, "ICOBI": 0.56}}], "lowest_and_highest_added_atom_over_the_starting_top_Å": [-0.19, -0.06], "mean_distance_to_the_nearest_like_added_atom_Å": {"F": 10.42, "H": 10.42}, "the_surface's_atoms": [{"atoms": "1 W, bonded to 1 F of the added atoms", "rise_Å": -0.01, "Bader_charge_e": [3.13, 3.17], "change_of_Löwdin_charge_e": -0.01, "back_bonds_an_atom": {"before": 5.0, "kept": 5.0}, "kept_back_bonds": {"to": "O", "length_Å": [1.851, 1.862], "ICOHP_eV": [-7.78, -7.68], "ICOBI": [1.023, 0.993]}}], "broken_back_bonds_in_the_cell": 0}, "levels_eV": {"about": "The edges are the highest filled and lowest empty levels on the mesh, from the vacuum over the top face. The whole slab's are often states of its untreated back, so the upper half's take only levels with a third or more of their weight above about the starting slab's middle, and can jump by 1 eV or more as a level crosses that share. They are a thin slab's, which may be surface states, and aren't the bulk's ionisation energy or electron affinity.", "edges": {"r²SCAN+rVV10": {"before": {"whole_slab": [-8.25, -6.91], "upper_half": [-8.25, -6.83]}, "after": {"whole_slab": [-8.22, -6.91], "upper_half": [-8.22, -6.65]}}, "HSE06": {"before": {"whole_slab": [-9.0, -6.79], "upper_half": [-9.0, -6.71]}, "after": {"whole_slab": [-8.97, -6.79], "upper_half": [-8.97, -6.53]}}}, "rise_of_the_vacuum_level_over_the_held_atoms'_potential": {"r²SCAN+rVV10": 0.0, "RPBE": 0.0, "rev-vdW-DF2": -0.01, "HSE06": 0.0}}, "other_structures": {"others_that_r²SCAN+rVV10_relaxed_to_within_0.01_to_0.2_eV_a_cell": 5, "some_with_other_sites_or_bonds (which needn't be the next lowest)": [{"r²SCAN+rVV10_energy_above_this_one_eV_a_cell": 0.06, "added_atoms": "1 F bonded to 1 W; 1 H bonded to 1 O. Broken bonds of the surface's own: 0."}, {"r²SCAN+rVV10_energy_above_this_one_eV_a_cell": 0.76, "added_atoms": "1 F bonded to 2 W, with at least one of those over 0.6 Å above it; 1 H bonded to 1 O. Broken bonds of the surface's own: 0."}]}, "structure": {"about": "Relaxed in r²SCAN+rVV10, in Cartesian Å, and without its 96 deepest atoms.", "cell": [[10.416, 0.0, 0.0], [-0.042, 10.416, 0.0], [0.0, 0.0, 35.0]], "added": ["H 0.36 7.06 17.79", "F 10.07 6.38 17.66"], "others": ["O 6.58 8.65 17.85", "O 1.31 3.52 17.82", "O 6.86 3.14 17.80", "O 1.42 8.13 17.64", "O 2.84 10.12 16.21", "W 6.82 8.76 16.18", "O 8.10 4.95 16.17", "W 1.61 3.56 16.16", "W 6.93 3.53 16.16", "O 8.02 10.22 16.13", "O 2.84 4.99 16.10", "O 3.07 2.28 16.08", "O 5.39 4.69 16.05", "W 1.67 8.71 16.04", "O 0.15 9.88 15.98", "O 8.28 7.55 15.97", "O 5.34 9.91 15.73", "O 5.66 7.25 15.64", "O 0.47 2.03 15.64", "O 8.30 2.30 15.60", "O 0.20 4.68 15.58", "O 3.08 7.50 15.56", "O 5.64 2.09 15.54", "W 4.23 0.96 15.44", "W 9.45 6.18 15.43", "W 4.28 6.05 15.40", "W 9.49 0.86 15.40", "O 0.45 7.33 15.29", "O 7.12 8.84 13.87", "O 6.89 3.90 13.87", "O 1.69 9.14 13.86", "O 1.98 3.58 13.86"]}, "run_times": ["r²SCAN+rVV10 relaxation of the starting surface in our DFT code, with other functionals' single points (128 atoms): 674 s on 16 vCPUs (AMD EPYC).", "r²SCAN+rVV10 relaxations of a gas in our DFT code, with other functionals' single points (2 atoms): 1,851 s on 8 vCPUs (AMD EPYC).", "relaxations with the treatment undone, on the learned potential PET-MAD-S (1.6): 77 s on 16 vCPUs (AMD EPYC 9755).", "HSE06 single points in our DFT code, from r²SCAN+rVV10's states, 2 runs (128 to 130 atoms): 51 to 70 s each on one H100.", "basin hopping on the learned potentials PET-MAD-XS and PET-MAD-S (1.6), 2 runs (130 atoms): 1,346 to 1,537 s each on 16 vCPUs (AMD EPYC, Intel Xeon).", "r²SCAN+rVV10 relaxations of a coverage's candidates in our DFT code, with other functionals' single points (130 atoms): 4,817 s on 16 vCPUs (AMD EPYC).", "relaxations with a learned potential, and not DFT, 2 runs (130 atoms): 3 to 4 s each on one shared H100.", "a look for atoms to remove, on the learned potential PET-MAD-S (1.6): 3 s on 16 vCPUs (Intel Xeon Platinum 8488C)."]}